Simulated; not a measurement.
{"formula": "Zr4NiSi", "space_group": "P4/mcc", "property": "orbital make-up of the electronic states", "method": {"name": "r²SCAN, with Löwdin's projections of the states", "program": "our DFT code", "known_error": "In our tests on 61 crystals, our DFT code and VASP agreed within 0.05 eV on a centre and 1 point on a share nine times in ten, but another choice of orbitals often changes a share by 10 to 60% of itself, and typically moves a centre by 0.1 eV, or by 0.3 for an early metal's d and 0.7 for a metal's p."}, "notes": ["Our DFT code projects the states on free atoms' orbitals, made orthogonal by Löwdin's method, and our own script averages over energy, so counts and shares are approximate.", "A shell's centre is the mean energy of the middle 80% of its filled states, over all its element's atoms, and its marks are the means around their 10% and 90% points. Its count includes its share of the bonds, so a formally empty shell has one too.", "Energies are from the Fermi level, and states are counted down to −12 eV, or −17 for Zr 4d and Si 3p. A shell may have gaps between its marks, so its centre is a mean and needn't be a level. Weight in a distant band can pull a mark far out, and the centre too.", "Densities of states are of both spins, and are converged to about 5%, except beside narrow peaks and in dips. Those at the Fermi level are averaged over about 0.1 eV, so beside a steep edge they take in its tail.", "The rest of the states lies in shells that aren't named, such as most elements' outer s, or in no orbital, as between the atoms. Most metals' empty p shells aren't projected on, so their neighbours' counts and shares take in part of that weight."], "caution": "The crystal's structure or ground state is in some doubt; see the notes after the results.", "values": {"filled_shells": {"Zr 4d": {"electrons_per_atom": 3.1, "centre_eV": -1.56, "lower_mark_eV": -3.8, "upper_mark_eV": -0.3}, "Ni 3d": {"electrons_per_atom": 8.8, "centre_eV": -2.35, "lower_mark_eV": -3.1, "upper_mark_eV": -1.2}, "Si 3p": {"electrons_per_atom": 3.0, "centre_eV": -2.96, "lower_mark_eV": -6.1, "upper_mark_eV": -1.0}}, "states_at_the_fermi_level_per_eV_per_atom": 0.66, "mean_states_per_eV_per_atom_in_ranges_from_the_fermi_level": {"−1.5 to 0 eV": 1.03, "−0.3 to 0 eV": 0.66, "0 to 0.3 eV": 0.99, "0 to 1.5 eV": 0.81}, "shares_at_the_fermi_level_percent": {"Zr 4d": 77, "Ni 3d": 6, "Si 3p": 3, "the rest": 14}, "states_at_the_fermi_level_per_eV_per_atom_of_its_element": {"Zr 4d": 0.76, "Ni 3d": 0.26, "Si 3p": 0.12}}, "structure": {"cell": {"a": 6.571, "c": 5.274}, "sites": [["Zr", "8m", 0.1565, 0.3363, 0], ["Ni", "2a", 0, 0, 0.25], ["Si", "2c", 0.5, 0.5, 0.25]], "relaxed_in": "r²SCAN", "starting_structure": "a calculated one from the Alexandria database"}, "ground_state": {"method": "r²SCAN", "program": "our DFT code", "energy_above_hull_meV_per_atom": 40, "magnetic_order": "antiferromagnetic", "kind_of_order_is_decided_in_this_method": false}, "notes_on_the_results": {"notes": ["Within 1.5 eV of the Fermi level the density of states, per eV and atom and averaged over about 0.1 eV, is highest (1.59) at −0.45 eV. It stays above half of that from −1.08 to −0.23 eV. Within 1.5 eV of the Fermi level it is lowest (0.59) at +1.40 eV.", "The remaining notes are on the crystal's structure and ground state.", "The magnetic order is undecided, since the lowest states are too close to rank with confidence. Only some starts reach its moments, and DFT often gives such a metal moments that the real one lacks, so this one's may not be real."]}, "run_times": {"this_property": ["Our DFT code, r²SCAN single point with density of states (24 atoms, 112 k-points, 637-point k-mesh for the density of states, spin-polarised): 2.2 min on 16 vCPUs (Intel Xeon)."]}}